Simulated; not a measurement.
{"formula": "SrLa2Al2O7", "space_group": "I4/mmm", "property": "point defect", "of": {"defect": "interstitial H"}, "method": {"name": "HSE06 supercell at one k-point, with the atoms held where r²SCAN left them after a search in PBEsol, and corrected for its size", "program": "VASP 6.6.1, with our DFT code for the band gap and the permittivities, and pydefect 0.10.1 for the correction", "known_error": "Hydrogen's levels were 0.09 eV from measured ones on average in eight semiconductors, though in wide gaps it came out deep where a shallow state is also seen."}, "notes": ["Charges from +1 to −1 were calculated, in a supercell of 108 atoms whose images lie 11.3 Å apart. There, at one mean-value k-point, away from Γ, VASP relaxed eleven defect structures with PBEsol, and then, with r²SCAN, the best at each charge that the defect held. A relaxation stops, often at its first step in the second functional, once it is predicted to gain under 4 meV more in the first or 8 meV in the second, and that gain is counted. One that runs out of steps may have up to 50 meV left. The size correction (after Kumagai and Oba) uses a static permittivity of 20 to 26 by axis.", "Only its likeliest places were calculated, so a lower one may have been missed. Only the nearest neighbours are listed, so longer bonds may be left out.", "The remaining notes are on the crystal's structure and ground state.", "The gap in r²SCAN is typically 20 to 30% too narrow, by our tests."], "caution": "Some of these results are doubtful; see the notes after them.", "values": {"host_band_gap_eV": 4.38, "stable_charges": [1, -1], "transition_levels": [{"charges": "+1/-1", "above_valence_band_eV": 3.03, "below_conduction_band_eV": 1.35}]}, "structure": {"cell": {"a": 3.751, "c": 20.582}, "sites": [["Sr", "2a", 0, 0, 0], ["La", "4e", 0, 0, 0.1801], ["Al", "4e", 0, 0, 0.4107], ["O", "2b", 0, 0, 0.5], ["O", "4e", 0, 0, 0.2992], ["O", "8g", 0, 0.5, 0.099]], "relaxed_in": "r²SCAN", "starting_structure": "a calculated one from the Materials Project"}, "ground_state": {"method": "r²SCAN", "program": "our DFT code", "energy_above_hull_meV_per_atom": 8, "magnetic_order": "none"}, "notes_on_the_results": {"notes": ["VASP then ran HSE06 on three of the defect's structures and on the perfect cell, with the atoms held. Those are the states that were stable in r²SCAN or might become so, and the hybrid hasn't tested any other charge. The valence-band top is the perfect cell's highest level, moved by r²SCAN's step from its k-point to the true top, and the gap of 4.4 eV is HSE06's by our DFT code.", "As the Fermi level rises through the gap, the defect's charge goes from +1 to −1. (+1/−1) lies 3.03 eV above the valence-band top and 1.35 eV below the conduction-band bottom. It takes more than one electron at once (negative U), and there the charge 0 lies 1.32 eV higher by a hydrogen-like estimate.", "Counting from the valence-band top, the study from r²SCAN's energies, in the same gap, has (+1/−1) at 2.96 eV.", "At a charge of +1, it has 1 O at 0.99 Å. At a charge of −1, it has 4 La at 2.32 Å and 4 O at 2.38 Å.", "Much of the conduction-band bottom lies on La, whose 4f levels r²SCAN misplaces, so the defect's levels are less sure than usual.", "HSE06 often makes so wide a gap too narrow, by a few tenths of an eV or, in the widest, by over 2 eV, so levels may lie further from one edge or both than is given, and one just inside the true gap may be missed."]}, "run_times": {"this_property": ["Our DFT code, r²SCAN single point (12 atoms, 72 k-points): 7 s on 4 vCPUs (Intel Xeon Platinum 8488C).", "Our DFT code, HSE06 single point with band energies (12 atoms, 49 k-points, bands at 4 k-points): 49 s on 16 vCPUs (AMD EPYC).", "Our DFT code, r²SCAN single point with band energies (12 atoms, 144 k-points, bands at 4 k-points): 8 s on 4 vCPUs (Intel Xeon).", "Our DFT code, r²SCAN DFPT Γ-point phonons, permittivity and Born charges with their ground state (12 atoms, 72 k-points, further k-points of its own for the field's response): 82 s on 4 vCPUs (Intel Xeon Platinum 8124M).", "pydefect, finite-size charge corrections, 13 runs: 2 to 3 s each on 4 vCPUs, summing to 37 s.", "Its runs, timed or not, include those on the perfect crystal, and the semilocal search for the defect's structures."]}}